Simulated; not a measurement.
{"film": "amorphous In–Ga–Zn oxide (In:Ga:Zn = 2:1:2)", "defect": "one added H", "series": "Added H atoms in amorphous In–Ga–Zn oxide (In:Ga:Zn = 2:1:2), from site to site", "method": "Plane-wave PAW DFT in our DFT code, at the one k-point (¼, ¼, ¼) and at the film's own fixed lattice. r²SCAN found the structures, with the middle of a smooth cutoff at 330 eV in the searches and then at 540 eV. HSE06, DD-PBE0 and HISS are single points at those structures, at 510 eV. DD-PBE0 has 1/ε∞ = 0.265 of exact exchange, by the film's calculated ε∞, and HISS is a double range-separated hybrid. An even number of electrons was relaxed without spin, and then tested for a lower magnetic state in r²SCAN, but in the hybrids only at saddles with a narrow gap. \"HSE06, relaxed\" is no single point, but has each structure converged again in HSE06. At each charge DFT relaxed starting structures about the site, and for a full shell that stayed there a learned potential proposed more. The lowest form at the site was taken, which needn't be the lowest in the cell. Where hops were searched, it then settled, step by step, into any lower minimum that it reaches with its electrons kept, either over less than 0.2 eV or, if that minimum is no hop away, by a way no higher than its lowest hop. Values are for the settled form unless they say otherwise. H was searched throughout one sphere, of radius 3.5 Å about an O, so its forms lie at different places. At +1 it's a hydroxyl. At −1 it was searched as H⁻ on metal, and separately as a hydroxyl beside two electrons that metals trap within 4.2 Å of the H, and a level takes the lower of those in each method unless it says otherwise. That second search mostly began by drawing two metals together as the O between them made way. It had no learned potential, hops or settling, so how fast its form arises is unknown, and charge 0 wasn't started from it. A hop moves an O or H by over 1.5 Å to another site, or changes what an H is bonded to. It keeps any trapped electrons at every minimum and saddle on its way, and in r²SCAN has a barrier back of at least 0.15 eV. Its barrier is r²SCAN's highest saddle over the start, with no zero-point energy or correction for images. Where it has several, those within 0.1 eV of that one were tested too, and some lower ones, as where its prefactor is large. Its rate adds the waiting time over any of them that lengthens the wait by a quarter or more in some method. An untested one may still be the slowest. A rate is along that one way, and counts no time in any minimum but the start. A hop's end may fall further. A single hop may be undone, so these aren't the activation energies of diffusion. Climbing-image nudged elastic bands (NEBs) ran towards the likeliest neighbouring minima. A saddle was sought at each hump, and any that converged was relaxed down both sides, until saddles, or NEBs with no hump, joined the two ends, or a few rounds had run. The lowest hops found are given, with each sort of end in turn. Rates are from harmonic transition-state theory with quantum modes and no thermal expansion, times Skodje and Truhlar's tunnelling factor for a parabolic barrier. A prefactor is one saddle's rate divided by exp(−barrier/kT), so it includes the zero-point energy, which the barrier leaves out. Every method's rate has r²SCAN's prefactor, in which any other mode within 15 cm⁻¹ of zero counts as 15. The modes are the whole cell's, at the lower cutoff. Structures and charges are r²SCAN's. In, Ga and Zn count as bonded to O within 2.65, 2.35 and 2.5 Å, and to H within 2.45, 2.2 and 2.25. A bond to O is broken or made if it passes that by 0.15 Å on both sides. Coordinates are in Å from the O, the vacant site, the H or the middle of two H.", "film's_making": "The film is modelled by 7 cubic, periodic and stoichiometric cells of 161 atoms, with no surface and no hydrogen of their own. A learned potential cooled each from a melt, at 10 K/ps from 1,900 to 700 K, at no pressure. 1 more of this film's cells was dropped for beginning to crystallise. r²SCAN relaxed the cells to zero pressure, though a cube keeps a shear stress of about 1 GPa, and aged them: it put a vacancy (neutral, and +2) or a proton at each O, or a hydride beside each metal atom, relaxed, undid that and relaxed again, and kept any form that was over 0.04 eV lower with no O–O or metal–metal bond. A wider search can still find lower ones. A sputtered or ALD film isn't made so, and its structure may differ.", "known_errors": "At 34 sites r²SCAN's search was repeated with twice the effort and another seed. Of their 50 lowest barriers, 37 stayed within 0.05 eV. The rest moved by a median of 24%, and three several-fold, mostly as the defect began in another form. At the full cutoff and with opposite finite differences, 12 hops' r²SCAN prefactors moved by 0.08 of a decade (root mean square; 20%), but the harmonic approximation itself wasn't tested. Converged again in cells eight times as large, in r²SCAN at the lower cutoff, 61 barriers moved by 0.10 eV (root mean square; 12% of their mean), and most where the defect rearranges the film widely. Nine more had saddles whose filled level lay over r²SCAN's conduction edge or within 0.3 eV of it, and at least four of those ionised. Even with their electrons kept at the defect, the nine fell by 25% on average (17% in HSE06 at those structures), and two by over 75%. At the same structures, 31 r²SCAN barriers differed in VASP by 0.05 eV (root mean square; 6%). Against the RPA at the same structures, 36 barriers of defects with H were on average 12% lower in r²SCAN, and 7 to 8% in HSE06 and DD-PBE0, while HISS's scattered by 12%. For 24 of bare vacancies, the root mean square difference was 5% in HSE06 and DD-PBE0, 10% in r²SCAN and 14% in HISS. ", "lab_check": "We found no measurement of single hops in a film, or of H⁻'s, so only H⁺'s long-range diffusion was tested. For H⁺ in crystalline In₂O₃, HSE06's diffusivity at 450 °C was 6 times the measured one, within our bar of 30 times, but its activation energy was 44% (0.21 eV) too high, which misses our bar of 25%. In amorphous InGaZnO₄, HSE06's diffusivity (a geometric mean of eight cells) was off from four measured ones by a factor of 12 (from the logarithms' root mean square), within the bar of 30, being about 12 times too low at 100 °C and 19 times too high at 400. Its activation energy was 54% (0.44 eV) over the slope through those four, which misses the bar of 25%, and the other methods' were 46 to 68% over. The search was widened after the first comparison, in which HSE06 had a factor of 14 and 61%. The four are from one study, by way of a later paper's figure, of films rich in H whose ratio we took to be 1:1:1, and don't lie on one line: deuterium's slope up to 200 °C is 0.89 eV, and H's from 300 °C is 1.29. In crystalline ZnO, where we set no bar as measured slopes disagree, HSE06's diffusivity at 300 °C was about 85 times two measured ones, which traps may lower. Models of films' anneals and transistors' drift that were built on like calculations have missed their tests against measurements.", "cell": {"atoms": "In28 Ga14 Zn28 O91", "side_Å": 12.74, "film's_density_g/cm³": 6.03}, "site": "cell 1, site 93, an O that was chosen at random, apart from its cell's others", "charges": [{"charge": "+1", "start": {"hydrogen_is": "a hydroxyl", "hydrogen": [{"nearest_O_Å": 0.998, "next_O_Å": 1.64, "between_those_O_Å": 2.64, "nearest_O's_metals": "Zn at 2.09 Å (4 O), In at 2.19 Å (6 O), In at 2.20 Å (6 O)", "Bader_charge_e": 0.61}]}, "search": "17 relaxations at neighbouring places, 33 NEBs and 41 saddles, after pooling with another search in this cell", "hops": [{"hop": "the proton moves to another O", "saddles_on_the_way": 3, "H_moves_Å": [3.85], "film's_change": {"furthest_move": "Zn by 0.98 Å", "move_over_0.5_Å": "1 Zn and 1 O", "bonds_broken": "1 Ga–O and 2 Zn–O", "bonds_made": "2 Zn–O"}, "saddle": {"its_unstable_mode_moves_most": "H", "hydrogen": [{"nearest_O_Å": 1.204, "next_O_Å": 1.26, "between_those_O_Å": 2.43, "nearest_O's_metals": "In at 2.11 Å (5 O), In at 2.15 Å (6 O)", "Bader_charge_e": 0.6}], "atoms_within_3.5_Å_of_the_moving_H_xyz": "H 0.00 0.00 0.00; O -0.65 0.33 0.96; O 0.96 -0.23 -0.78; In 1.27 0.44 1.84; Zn -2.04 0.79 -1.15; O -0.61 2.05 -1.46; In 1.42 1.57 -1.76; O -2.67 -0.87 -0.43; In 1.77 -2.24 -0.33; Zn -1.57 -2.49 -0.27; In -2.40 -0.57 1.81; O 2.62 -1.09 1.26; O 1.70 2.47 1.41; O 0.02 -3.16 -0.99; O -1.51 -2.47 1.96", "imaginary_wavenumber_cm⁻¹": 1011}, "end": {"hydrogen_is": "a hydroxyl", "hydrogen": [{"nearest_O_Å": 0.969, "next_O_Å": 2.4, "between_those_O_Å": 2.93, "nearest_O's_metals": "In at 2.17 Å (5 O), In at 2.42 Å (5 O), In at 2.48 Å (5 O)", "Bader_charge_e": 0.55}]}, "end_over_the_start_eV": {"r²SCAN": 0.37, "HSE06": 0.44, "DD-PBE0": 0.44, "HISS": 0.52, "HSE06, relaxed": 0.43}, "barrier_eV": {"r²SCAN": 0.82, "HSE06": 0.89, "DD-PBE0": 0.91, "HISS": 1.03, "HSE06, relaxed": 0.89}, "barrier's_range_across_methods": {"eV": 0.22, "percent_of_their_mean": 24}, "zero-point_change_eV": -0.17, "rates": {"100 °C": {"prefactor_THz": 6300.0, "log10_of_the_rate_per_second": {"r²SCAN": 4.8, "HSE06": 3.8, "DD-PBE0": 3.5, "HISS": 1.8, "HSE06, relaxed": 3.7}, "range_in_decades": 2.9, "H's_rate_over_D's": 4.9}, "250 °C": {"prefactor_THz": 1500.0, "log10_of_the_rate_per_second": {"r²SCAN": 7.3, "HSE06": 6.6, "DD-PBE0": 6.4, "HISS": 5.2, "HSE06, relaxed": 6.6}, "range_in_decades": 2.1, "H's_rate_over_D's": 2.9}, "400 °C": {"prefactor_THz": 770.0, "log10_of_the_rate_per_second": {"r²SCAN": 8.8, "HSE06": 8.2, "DD-PBE0": 8.1, "HISS": 7.1, "HSE06, relaxed": 8.2}, "range_in_decades": 1.6, "H's_rate_over_D's": 2.3}}}, {"hop": "the proton moves to another O", "saddles_on_the_way": 3, "H_moves_Å": [3.37], "film's_change": {"furthest_move": "Zn by 1.01 Å", "move_over_0.5_Å": "1 Zn", "bonds_broken": "1 Zn–O", "bonds_made": "1 Zn–O"}, "saddle": {"its_unstable_mode_moves_most": "H", "hydrogen": [{"nearest_O_Å": 1.198, "next_O_Å": 1.24, "between_those_O_Å": 2.39, "nearest_O's_metals": "Zn at 1.90 Å (5 O), In at 2.10 Å (5 O), In at 2.31 Å (6 O)", "Bader_charge_e": 0.6}], "atoms_within_3.5_Å_of_the_moving_H_xyz": "H 0.00 0.00 0.00; O 0.81 -0.38 0.79; O -0.50 0.74 -0.86; In 1.68 0.96 -0.88; In -2.38 -0.21 -0.46; O -1.44 -2.06 -0.18; In -0.23 0.15 2.53; O -2.06 0.60 1.60; Zn 1.84 -1.95 0.50; Zn -0.71 0.73 -2.87; O 0.42 2.18 2.24; O 2.90 -0.70 -1.11; Ga -1.01 -2.79 1.42; O 1.29 0.38 -3.04", "imaginary_wavenumber_cm⁻¹": 866}, "end": {"hydrogen_is": "a hydroxyl", "hydrogen": [{"nearest_O_Å": 1.023, "next_O_Å": 1.56, "between_those_O_Å": 2.56, "nearest_O's_metals": "Zn at 1.94 Å (5 O), In at 2.16 Å (5 O), In at 2.25 Å (5 O)", "Bader_charge_e": 0.61}]}, "end_over_the_start_eV": {"r²SCAN": 0.56, "HSE06": 0.61, "DD-PBE0": 0.62, "HISS": 0.72, "HSE06, relaxed": 0.6}, "barrier_eV": {"r²SCAN": 0.94, "HSE06": 0.99, "DD-PBE0": 1.0, "HISS": 1.09, "HSE06, relaxed": 0.99}, "barrier's_range_across_methods": {"eV": 0.15, "percent_of_their_mean": 15}, "zero-point_change_eV": -0.12, "other_saddles_that_slow_it": [{"over_r²SCAN's_highest_eV": {"r²SCAN": -0.11, "HSE06": -0.12, "DD-PBE0": -0.13, "HISS": -0.15}, "imaginary_wavenumber_cm⁻¹": 59, "zero-point_change_eV": -0.02, "prefactor_THz": {"100 °C": 5.4, "250 °C": 5.3, "400 °C": 5.3}}], "rates": {"100 °C": {"prefactor_THz": 220.0, "log10_of_the_rate_per_second": {"r²SCAN": 1.3, "HSE06": 0.7, "DD-PBE0": 0.6, "HISS": -0.5, "HSE06, relaxed": 0.7}, "range_in_decades": 1.8, "H's_rate_over_D's": 2.0}, "250 °C": {"prefactor_THz": 79.0, "log10_of_the_rate_per_second": {"r²SCAN": 4.5, "HSE06": 4.1, "DD-PBE0": 4.0, "HISS": 3.2, "HSE06, relaxed": 4.1}, "range_in_decades": 1.3, "H's_rate_over_D's": 1.6}, "400 °C": {"prefactor_THz": 47.0, "log10_of_the_rate_per_second": {"r²SCAN": 6.3, "HSE06": 5.9, "DD-PBE0": 5.9, "HISS": 5.3, "HSE06, relaxed": 5.9}, "range_in_decades": 1.0, "H's_rate_over_D's": 1.4}}, "notes": ["Its rates, and H's over D's (in r²SCAN), count the other saddle given too, while the barrier and the prefactor beside them are those of r²SCAN's highest alone. A height over it is from single points at both saddles, as the search left them, with spin tested only at a narrow gap. Relaxed HSE06 takes HSE06's."]}, {"hop": "the proton moves to another O", "saddles_on_the_way": 1, "H_moves_Å": [3.03], "film's_change": {"furthest_move": "O by 0.45 Å"}, "saddle": {"its_unstable_mode_moves_most": "H", "hydrogen": [{"nearest_O_Å": 0.975, "next_O_Å": 2.01, "between_those_O_Å": 2.9, "nearest_O's_metals": "In at 2.15 Å (5 O), In at 2.18 Å (5 O)", "Bader_charge_e": 0.56}], "atoms_within_3.5_Å_of_the_moving_H_xyz": "H 0.00 0.00 0.00; O 0.33 0.43 0.81; O -1.35 -0.17 -1.48; In 0.44 0.60 -2.17; In -0.98 -0.85 1.93; O 0.96 -2.28 -0.18; In 2.44 0.95 0.56; O 2.15 1.56 -1.53; O -2.11 -2.16 0.73; Zn -2.51 -1.58 -1.04; O -0.67 2.48 -2.16; O 1.36 -1.07 -3.02", "imaginary_wavenumber_cm⁻¹": 393}, "end": {"hydrogen_is": "a hydroxyl", "hydrogen": [{"nearest_O_Å": 0.971, "next_O_Å": 2.56, "between_those_O_Å": 3.26, "nearest_O's_metals": "In at 2.20 Å (5 O), In at 2.24 Å (5 O), In at 2.48 Å (6 O)", "Bader_charge_e": 0.56}]}, "end_over_the_start_eV": {"r²SCAN": 0.79, "HSE06": 0.83, "DD-PBE0": 0.83, "HISS": 0.87, "HSE06, relaxed": 0.82}, "barrier_eV": {"r²SCAN": 1.14, "HSE06": 1.11, "DD-PBE0": 1.11, "HISS": 1.11, "HSE06, relaxed": 1.11}, "barrier's_range_across_methods": {"eV": 0.03, "percent_of_their_mean": 3}, "zero-point_change_eV": 0.0, "rates": {"100 °C": {"prefactor_THz": 6.7, "log10_of_the_rate_per_second": {"r²SCAN": -2.5, "HSE06": -2.2, "DD-PBE0": -2.2, "HISS": -2.1, "HSE06, relaxed": -2.1}, "range_in_decades": 0.4, "H's_rate_over_D's": 1.3}, "250 °C": {"prefactor_THz": 7.8, "log10_of_the_rate_per_second": {"r²SCAN": 1.9, "HSE06": 2.2, "DD-PBE0": 2.2, "HISS": 2.2, "HSE06, relaxed": 2.2}, "range_in_decades": 0.3, "H's_rate_over_D's": 1.2}, "400 °C": {"prefactor_THz": 8.6, "log10_of_the_rate_per_second": {"r²SCAN": 4.4, "HSE06": 4.6, "DD-PBE0": 4.6, "HISS": 4.6, "HSE06, relaxed": 4.6}, "range_in_decades": 0.2, "H's_rate_over_D's": 1.2}}}]}, {"charge": "−1", "start": {"hydrogen_is": "H on metal", "hydrogen": [{"nearest_O_Å": 2.475, "its_metals": "Zn at 1.62 Å (3 O), In at 2.06 Å (4 O)", "Bader_charge_e": -0.44}]}, "search": "43 relaxations at neighbouring places, 16 NEBs and 22 saddles", "ionising": "It can give electrons to the conduction band, as it becomes a hydroxyl. In r²SCAN the lowest such way found has its top 0.78 eV over the start. That is only an upper bound, and has no rate, since the band lies well over its true edge at this k-point.", "hops": [{"hop": "H moves among the metals", "saddles_on_the_way": 3, "H_moves_Å": [2.15], "film's_change": {"furthest_move": "O by 1.08 Å", "move_over_0.5_Å": "6 O, 2 Zn and 3 In", "bonds_broken": "4 In–O, 1 Ga–O and 2 Zn–O", "bonds_made": "3 In–O and 7 Zn–O"}, "saddle": {"its_unstable_mode_moves_most": "H", "hydrogen": [{"nearest_O_Å": 2.231, "its_metals": "In at 1.85 Å (4 O), Ga at 1.87 Å (4 O)", "Bader_charge_e": -0.46}], "atoms_within_3.5_Å_of_the_moving_H_xyz": "H 0.00 0.00 0.00; In -0.97 -1.51 -0.44; Ga 1.30 1.09 -0.76; O -0.34 1.57 -1.55; Zn -1.43 1.74 0.24; O 1.87 0.76 1.08; Zn 0.54 -0.32 2.21; O -0.99 -1.32 1.69; O 0.09 -1.86 -2.17; O 2.39 0.16 -2.04; O -2.71 -0.87 -1.44; O -0.13 3.09 0.87", "imaginary_wavenumber_cm⁻¹": 251}, "end": {"hydrogen_is": "H on metal", "hydrogen": [{"nearest_O_Å": 2.45, "its_metals": "In at 1.83 Å (5 O), Ga at 2.05 Å (4 O)", "Bader_charge_e": -0.46}]}, "end_over_the_start_eV": {"r²SCAN": 0.05, "HSE06": 0.03, "DD-PBE0": 0.03, "HISS": 0.12, "HSE06, relaxed": 0.04}, "barrier_eV": {"r²SCAN": 0.53, "HSE06": 0.51, "DD-PBE0": 0.52, "HISS": 0.61, "HSE06, relaxed": 0.52}, "barrier's_range_across_methods": {"eV": 0.09, "percent_of_their_mean": 18}, "zero-point_change_eV": -0.02, "rates": {"100 °C": {"prefactor_THz": 1.2, "log10_of_the_rate_per_second": {"r²SCAN": 5.0, "HSE06": 5.2, "DD-PBE0": 5.1, "HISS": 3.9, "HSE06, relaxed": 5.1}, "range_in_decades": 1.3, "H's_rate_over_D's": 1.2}, "250 °C": {"prefactor_THz": 1.1, "log10_of_the_rate_per_second": {"r²SCAN": 7.0, "HSE06": 7.1, "DD-PBE0": 7.1, "HISS": 6.2, "HSE06, relaxed": 7.1}, "range_in_decades": 0.9, "H's_rate_over_D's": 1.2}, "400 °C": {"prefactor_THz": 1.1, "log10_of_the_rate_per_second": {"r²SCAN": 8.1, "HSE06": 8.2, "DD-PBE0": 8.1, "HISS": 7.5, "HSE06, relaxed": 8.2}, "range_in_decades": 0.7, "H's_rate_over_D's": 1.2}}}, {"hop": "H moves among the metals", "saddles_on_the_way": 1, "H_moves_Å": [2.24], "film's_change": {"furthest_move": "O by 1.31 Å", "move_over_0.5_Å": "6 O and 2 Zn", "bonds_broken": "3 In–O, 1 Ga–O and 4 Zn–O", "bonds_made": "3 In–O and 5 Zn–O"}, "saddle": {"its_unstable_mode_moves_most": "O", "hydrogen": [{"nearest_O_Å": 2.258, "its_metals": "Zn at 1.75 Å (4 O), Zn at 1.78 Å (4 O), Zn at 1.83 Å (4 O)", "Bader_charge_e": -0.45}], "moving_O's_metals": "Ga at 1.77 Å (4 O), Zn at 1.88 Å (4 O), Zn at 1.98 Å (4 O), Zn at 2.40 Å (4 O)", "atoms_within_3.5_Å_of_the_moving_O_xyz": "O 0.00 0.00 0.00; Ga 1.21 0.70 -1.08; Zn -1.04 0.79 1.36; Zn -0.84 -1.78 -0.19; H 0.69 -2.12 0.59; Zn 1.31 -0.95 1.78; O 0.69 0.89 2.35; O -1.75 -1.26 1.62; O 0.24 1.10 -2.57; O 2.43 -0.64 -1.51; O 1.86 2.31 -0.32; O 0.26 -2.30 -2.07; O -0.80 3.22 0.14; O -2.74 1.07 -1.64; Zn 1.70 2.39 1.68; O -2.69 -2.00 -0.81", "imaginary_wavenumber_cm⁻¹": 100}, "end": {"hydrogen_is": "H on metal", "hydrogen": [{"nearest_O_Å": 2.416, "its_metals": "Zn at 1.58 Å (3 O), Zn at 1.97 Å (4 O)", "Bader_charge_e": -0.43}]}, "end_over_the_start_eV": {"r²SCAN": 0.71, "HSE06": 0.67, "DD-PBE0": 0.66, "HISS": 0.6}, "barrier_eV": {"r²SCAN": 1.04, "HSE06": 1.07, "DD-PBE0": 1.09, "HISS": 1.21, "HSE06, relaxed": 1.07}, "barrier's_range_across_methods": {"eV": 0.17, "percent_of_their_mean": 16}, "zero-point_change_eV": 0.0, "rates": {"100 °C": {"prefactor_THz": 2.7, "log10_of_the_rate_per_second": {"r²SCAN": -1.6, "HSE06": -2.1, "DD-PBE0": -2.2, "HISS": -3.9, "HSE06, relaxed": -2.1}, "range_in_decades": 2.3, "H's_rate_over_D's": 0.9}, "250 °C": {"prefactor_THz": 2.8, "log10_of_the_rate_per_second": {"r²SCAN": 2.5, "HSE06": 2.1, "DD-PBE0": 2.0, "HISS": 0.8, "HSE06, relaxed": 2.1}, "range_in_decades": 1.7, "H's_rate_over_D's": 1.0}, "400 °C": {"prefactor_THz": 2.9, "log10_of_the_rate_per_second": {"r²SCAN": 4.7, "HSE06": 4.4, "DD-PBE0": 4.3, "HISS": 3.4, "HSE06, relaxed": 4.4}, "range_in_decades": 1.3, "H's_rate_over_D's": 1.0}}, "notes": ["At the end, relaxing in HSE06 led to another structure, with a move of 2.6 Å, so that has no value."]}]}], "note_on_the_runs": "A run of rough relaxations has up to four, with the time of all and the steps of the longest.", "run_times": ["rough r²SCAN relaxations of a search, in our DFT code, 17 runs (162 atoms): 90 to 515 s each on 8 vCPUs (AMD EPYC).", "rough r²SCAN bands, with their saddles and descents, in our DFT code, 49 runs (162 atoms): 106 to 2,334 s each on 8 vCPUs (AMD EPYC, AMD EPYC 9755, Intel Xeon).", "a rough r²SCAN saddle and its descents, in our DFT code, 3 runs (162 atoms): 208 to 619 s each on 4 vCPUs (AMD EPYC, AMD EPYC 9755).", "r²SCAN saddle search and single point, in our DFT code, 6 runs (162 atoms): 178 to 421 s each on 8 vCPUs (AMD EPYC, AMD EPYC 9755).", "single points in HSE06, DD-PBE0, HISS, with the search for lower states, in our DFT code, 3 runs (162 atoms): 38 to 46 s each on one H100.", "HSE06 saddle search and single point, in our DFT code (162 atoms): 27 s on one H100.", "r²SCAN relaxation and single point, in our DFT code, 5 runs (162 atoms): 150 to 327 s each on 8 vCPUs (AMD EPYC, AMD EPYC 9755).", "HSE06 relaxation and single point, in our DFT code (162 atoms): 26 s on one H100.", "the whole cell's rough r²SCAN force constants, by finite differences, in our DFT code, 5 runs (162 atoms): 160 to 225 s each on one H100.", "single points in HSE06, DD-PBE0, HISS, with the search for lower states, in our DFT code, 7 runs (162 atoms): 35 to 40 s each on one H200.", "HSE06 saddle search and single point, in our DFT code, 4 runs (162 atoms): 26 to 33 s each on one H200.", "HSE06 relaxation and single point, in our DFT code, 4 runs (162 atoms): 19 to 23 s each on one H200.", "the whole cell's rough r²SCAN force constants, by finite differences, in our DFT code, 5 runs (162 atoms): 148 to 178 s each on one H200.", "single points in r²SCAN, HSE06, DD-PBE0, HISS, with the search for lower states, in our DFT code, 5 runs (162 atoms): 40 to 55 s each on one H100."]}